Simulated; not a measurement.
{"formula": "RbSc(SeO3)2", "space_group": "P6_3mc", "property": "relaxed structure and ground state", "method": {"name": "AM05", "program": "VASP 6.6.1", "in_general": "The crystal is relaxed with density functional theory in VASP, a plane-wave PAW code, using AM05, a GGA functional, with spin. DFT starts from a learned potential's guess (PET-MAD or PET-OMat) where that lies near the starting structure, and from the starting structure too where the guess goes far. A few collinear magnetic orders are tried wherever a moment survives, and the relaxation keeps the starting symmetry unless such an order lowers it. All this is at 0 K, for perfectly ordered crystals, without zero-point energy, spin–orbit coupling, a Hubbard U or long-range dispersion forces. VASP gives the energies, forces and stresses, and our own optimiser moves the atoms and the cell, with the stress corrected for the finite cutoff."}, "structure": {"cell": {"a": 5.629, "c": 12.669}, "sites": [["Rb", "2b", "1/3", "2/3", 0], ["Sc", "2b", "1/3", "2/3", 0.3075], ["Se", "2a", 0, 0, 0.3412], ["Se", "2b", "1/3", "2/3", 0.6556], ["O", "6c", 0.1568, 0.8432, 0.4038], ["O", "6c", 0.492, 0.508, 0.7121]], "relaxed_in": "AM05", "starting_structure": "a measured one from the Crystallography Open Database", "before_relaxation": {"space_group": "P6_3mc", "cell": {"a": 5.593, "c": 12.233}, "sites": [["Rb", "2b", "1/3", "2/3", 0], ["Sc", "2b", "1/3", "2/3", 0.31], ["Se", "2a", 0, 0, 0.346], ["Se", "2b", "1/3", "2/3", 0.6551], ["O", "6c", 0.1559, 0.8441, 0.4097], ["O", "6c", 0.4894, 0.5106, 0.7129]]}}, "values": {"volume_Å3_per_atom": 17.38, "density_g_per_cm3": 3.67, "band_gap_eV": 4.24, "least_direct_gap_eV": 4.28, "magnetic_order": "none"}, "measured": ["Measured at 298 K: a = 5.593 Å and c = 12.233 Å (Song and Ok, Inorganic Chemistry, 2015; COD 4342920). The relaxed volume is 4.9% larger. In the measured cell, the relaxed fractional coordinates put every atom within 0.04 Å of its measured place."], "notes_on_the_results": {"notes": ["Relaxed RbSc(SeO₃)₂: space group P6_3mc, 20 atoms in the primitive cell, 17.38 Å³ per atom, 3.67 g/cm³", "Neighbours: Rb has 9 O (6 at 3.07 and 3 at 3.18 Å). Sc has 6 O (3 at 2.09 and 3 at 2.11 Å) [ScO₆ octahedron]. Se1 has 3 O at 1.72 Å [SeO₃ trigonal pyramid]. Se2 has 3 O at 1.70 Å [SeO₃ trigonal pyramid]. O1 has 1 Se at 1.72 Å, 1 Sc at 2.11 Å (Se–O–Sc 117°) and 2 Rb at 3.07 Å. O2 has 1 Se at 1.70 Å, 1 Sc at 2.09 Å (Se–O–Sc 169°) and 1 Rb at 3.18 Å. The shortest Rb–Sc distance is 3.90 Å.", "Elemental O couldn't be calculated in AM05, so there is no formation energy.", "Magnetism: no moments survive from a start with parallel spins.", "Band gap (AM05): 4.24 eV, indirect, from a point near k = (0.1, 0.09, 0) to Γ. At their nearest, the two edges' k-points lie 0.20 Å⁻¹ apart. The least direct gap is 4.28 eV, at Γ. Here k is in the reciprocal axes of the conventional cell."]}, "run_times": {"this_calculation": ["VASP, AM05 single point, 2 runs (20 atoms): 52 s (81 k-points) and 2.0 min (32 k-points, spin-polarised, light settings) on 32 vCPUs (Intel Xeon).", "The learned potential PET-OMat, finite-difference Hessian to precondition DFT's relaxation (20 atoms): 10 s on 4 vCPUs (AMD EPYC).", "VASP, AM05 relaxation (20 atoms, 32 k-points, 4 steps): 1.9 min on 32 vCPUs (Intel Xeon).", "VASP, AM05 single point with band energies (20 atoms, 32 k-points, bands at 64 k-points): 2.5 min on 32 vCPUs (Intel Xeon).", "Together these used 3.9 vCPU-hours."]}}